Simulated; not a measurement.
{"formula": "BaHg2TcF8", "space_group": "P-1", "property": "refractive index and optical absorption", "method": {"name": "r²SCAN by independent particles, moved to HSE06's gap, without excitons, local fields, phonons or spin–orbit coupling", "program": "dft", "known_error": "We have no test on magnets, and in our tests on 54 other crystals with direct gaps over 1.2 eV, it missed the refractive index measured below the gap by 3% on average."}, "notes": ["In a magnet one shift for all transitions is crude, and those within an ion's own shell, which colour many such crystals, are missing. If p, d or f levels of Hg form a band edge, spin–orbit coupling mixes them, which can brighten a weak or forbidden transition, though not one that parity forbids, and can shrink the spread between polarisations.", "Spin–orbit coupling, which is left out, may change the gap and this spectrum.", "The onsets share the error of HSE06's gap. In our one test on a magnet of a 4d or 5d metal HSE06's gap was about 2 eV wider than the measured one, and in 44 magnetic insulators of 3d metals it missed by 0.7 eV on average.", "The remaining notes are on the crystal's structure and ground state.", "r²SCAN can choose the wrong magnetic order, or give one to a crystal that really has none."], "caution": "The crystal's structure or ground state is in some doubt; see the notes after the results.", "structure": {"cell": {"a": 4.567, "b": 7.383, "c": 7.4, "alpha": 76.93, "beta": 72.41, "gamma": 80.44}, "sites": [["Ba", "1a", 0, 0, 0], ["Hg", "2i", 0.4922, 0.3939, 0.66], ["Tc", "1b", 0, 0, 0.5], ["F", "2i", 0.045, 0.1956, 0.6291], ["F", "2i", 0.1074, 0.8109, 0.7054], ["F", "2i", 0.4154, -0.0099, 0.3322], ["F", "2i", 0.543, 0.77, 0.0643]], "relaxed_in": "r²SCAN", "starting_structure": "a calculated one from the Alexandria database"}, "values": {"refractive_index_at_long_wavelengths": 1.65, "electronic_permittivity": 2.74, "refractive_index_at_589_nm": 1.68, "refractive_index_at_589_nm_by_polarisation": {"at 31° from b": 1.6, "at 37° from a": 1.62, "at 36° from c": 1.81}, "birefringence_at_long_wavelengths": 0.192, "birefringence_at_589_nm": 0.215, "abbe_number": 36, "onset_of_direct_absorption_at_1_per_μm_eV": 4.34, "onset_above_band_gap_eV": 0.2, "onset_of_direct_absorption_at_10_per_μm_eV": 5.78, "direct_absorption_at_589_nm_per_μm": 0, "efficiency_of_an_ideal_solar_cell_0.5_μm_thick_by_direct_absorption_percent": 0.0}, "ground_state": {"method": "r²SCAN", "program": "dft", "energy_above_hull_meV_per_atom": 87, "magnetic_order": "antiferromagnetic"}, "notes_on_the_results": {"notes": ["Every transition is moved up by 1.52 eV, which makes the least direct gap 4.14 eV, as in HSE06. That is also its band gap, to within 0.02 eV.", "The transition across r²SCAN's least direct gap is weak: its Kane energy 2|p|²/m is 0.02 eV, as a mean over polarisations. The first transition at that point whose mean Kane energy is 1 eV or more lies 1.81 eV higher.", "Some polarisation reaches 1 per μm at 4.14 eV, and each has done so by 4.89 eV. But they don't all reach it at once until 5.75 eV.", "Up to 11 eV, the mean ε₂, smoothed by 0.1 eV, has 5 peaks, of which the lowest in energy and the most prominent are 3.5 at 6.4 eV, 2.7 at 7.5 eV, 2.3 at 9.1 eV and 2.7 at 9.9 eV.", "The remaining notes are on the crystal's structure and ground state.", "The crystal's relaxation moved far from the starting structure.", "Without a U, the gap in r²SCAN of a compound with moments on an open d shell can be several times too narrow."]}, "run_times": {"this_property": ["HSE06 single point with band energies (24 atoms, 3×3×3 k-mesh, bands at 10 k-points, spin-polarised): 81 s on 32 vCPUs (Intel Xeon).", "r²SCAN single point with independent-particle optics (24 atoms, 96 k-points, 231 bands, k·p interpolation between the k-points, spin-polarised): 3.4 min on 16 vCPUs (Intel Xeon).", "r²SCAN single point with independent-particle optics (24 atoms, 96 k-points, 1 k-point for the optics, 63 empty bands, spin-polarised): 93 s on 16 vCPUs (Intel Xeon).", "Together these used 2.0 vCPU-hours."]}}